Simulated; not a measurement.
{"formula": "CsBaVS4", "space_group": "Pnma", "property": "spin–orbit splittings at the band edges", "method": {"name": "r²SCAN with spin–orbit coupling", "program": "dft", "known_error": "In our tests on 11 semiconductors with no atom heavier than tellurium, r²SCAN's split-off energies were typically 5% under the measured ones (in Carrier and Wei, arXiv:cond-mat/0403409), while its gaps are usually too narrow, and its spin splittings have had only one test against measurement (Sakano et al., arXiv:1205.3005)."}, "notes": ["The bands, and so the gap, were made self-consistent with spin–orbit coupling, with no atom moved.", "The crystal has an inversion, which with time reversal keeps every level twofold, so no band's spins are split.", "Coordinates of k are in the reciprocal axes of the conventional cell.", "The remaining notes are on the crystal's structure and ground state.", "The gap in r²SCAN+rVV10 is typically 20 to 30% too narrow, by our tests."], "structure": {"cell": {"a": 11.838, "b": 6.819, "c": 10.017}, "sites": [["Cs", "4c", 0.0657, 0.25, 0.1313], ["Ba", "4c", 0.1524, 0.25, 0.5941], ["V", "4c", 0.3289, 0.25, 0.8802], ["S", "4c", 0.4203, 0.25, 0.0647], ["S", "4c", 0.4395, 0.25, 0.7103], ["S", "8d", 0.2226, -0.0021, 0.8662]], "relaxed_in": "r²SCAN+rVV10", "starting_structure": "a calculated one from the Materials Project"}, "values": {"r²SCAN_gap_without_the_coupling_eV": 1.71, "r²SCAN_gap_with_the_coupling_eV": 1.71, "valence_top_at": "zone-boundary point k = (0, 0, 0.5)", "conduction_bottom_at": "near k = (0, 0, 0.25)", "valence_spin_splitting_meV": 0, "valence_spin_splitting_coefficient_α_eV_Å": 0, "conduction_spin_splitting_meV": 0, "conduction_spin_splitting_coefficient_α_eV_Å": 0}, "ground_state": {"method": "r²SCAN+rVV10", "program": "dft", "energy_above_hull_meV_per_atom": 0, "magnetic_order": "none"}, "notes_on_the_results": {"notes": ["Without the coupling, neither edge is a threefold level that lies clear of the other bands, so no split-off energy is given."]}, "run_times": {"this_property": ["r²SCAN single point (28 atoms, 12 k-points): 23 s on 4 vCPUs (AMD EPYC).", "r²SCAN single point (28 atoms, 54 k-points): 13 s on 16 vCPUs (AMD EPYC).", "r²SCAN single point with band energies, 2 runs (28 atoms, 12 k-points): 12 s (bands at 13 k-points) and 26 s (bands at 48 k-points) on 16 vCPUs (AMD EPYC).", "r²SCAN+SOC single point with band energies (28 atoms, 12 k-points, with a search for the band edges over many further k-points): 39 s on 16 vCPUs (AMD EPYC).", "Together these used 26 vCPU-minutes."]}}